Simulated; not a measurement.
{"formula": "Li2Sb(CO3)(PO4)", "space_group": "P2_1/m", "property": "spin–orbit splittings at the band edges", "method": {"name": "r²SCAN with spin–orbit coupling", "program": "dft", "known_error": "In our tests on 11 semiconductors with no atom heavier than tellurium, r²SCAN's split-off energies were typically 5% under the measured ones (in Carrier and Wei, arXiv:cond-mat/0403409), while its gaps are usually too narrow, and its spin splittings have had only one test against measurement (Sakano et al., arXiv:1205.3005)."}, "notes": ["The bands, and so the gap, were made self-consistent with spin–orbit coupling, with no atom moved.", "The crystal has an inversion, which with time reversal keeps every level twofold, so no band's spins are split.", "Coordinates of k are in the reciprocal axes of the conventional cell.", "The remaining notes are on the crystal's structure and ground state.", "The gap in r²SCAN is typically 20 to 30% too narrow, by our tests."], "caution": "The crystal's structure or ground state is in some doubt; see the notes after the results.", "structure": {"cell": {"a": 5.073, "b": 6.613, "c": 9.304, "beta": 95.19}, "sites": [["Li", "4f", 0.229, 0.0529, 0.2046], ["Sb", "2e", 0.1682, 0.25, 0.6376], ["C", "2e", 0.1575, 0.25, 0.9191], ["P", "2e", 0.7568, 0.25, 0.3672], ["O", "2e", 0.1245, 0.25, 0.05], ["O", "2e", 0.3806, 0.25, 0.8643], ["O", "2e", 0.4711, 0.25, 0.307], ["O", "2e", 0.7787, 0.25, 0.5359], ["O", "2e", 0.9481, 0.25, 0.8196], ["O", "4f", 0.0866, 0.5651, 0.6824]], "relaxed_in": "r²SCAN", "starting_structure": "a calculated one from the Materials Project"}, "values": {"r²SCAN_gap_without_the_coupling_eV": 4.71, "r²SCAN_gap_with_the_coupling_eV": 4.64, "valence_top_at": "near k = (0.49, 0.48, −0.27)", "conduction_bottom_at": "near k = (0.5, 0.46, −0.5)", "valence_spin_splitting_meV": 0, "valence_spin_splitting_coefficient_α_eV_Å": 0, "conduction_spin_splitting_meV": 0, "conduction_spin_splitting_coefficient_α_eV_Å": 0}, "ground_state": {"method": "r²SCAN", "program": "dft", "energy_above_hull_meV_per_atom": 41, "magnetic_order": "none"}, "notes_on_the_results": {"notes": ["Without the coupling, neither edge is a threefold level that lies clear of the other bands, so no split-off energy is given.", "The remaining notes are on the crystal's structure and ground state.", "The crystal's relaxation moved far from the starting structure.", "Learned potentials relaxed some other structures of this formula and put them higher, and DFT didn't calculate them, so one may still be lower."]}, "run_times": {"this_property": ["r²SCAN+SOC single point with band energies (24 atoms, 36 k-points, with a search for the band edges over many further k-points): 24 s on 16 vCPUs (Intel Xeon)."]}}